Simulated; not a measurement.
{"formula": "ErCuO3", "space_group": "Pbcm", "property": "orbital make-up of the electronic states", "method": {"name": "r²SCAN, with Löwdin's projections of the states", "program": "our DFT code", "known_error": "In our tests on 61 crystals, our DFT code and VASP agreed within 0.05 eV on a centre and 1 point on a share nine times in ten, but another choice of orbitals often changes a share by 10 to 60% of itself, and typically moves a centre by 0.1 eV, or by 0.3 for an early metal's d and 0.7 for a metal's p."}, "notes": ["Our DFT code projects the states on free atoms' orbitals, made orthogonal by Löwdin's method, and our own script averages over energy, so counts and shares are approximate.", "A shell's centre is the mean energy of the middle 80% of its filled states, over all its element's atoms, and its marks are the means around their 10% and 90% points. Its count includes its share of the bonds, so a formally empty shell has one too.", "What a shell has below the lowest energy that is counted, as in the 2s bands of N, O and F, is left out, so its count can be short.", "Energies are from the valence-band top, and states are counted down to −12 eV. A shell may have gaps between its marks, so its centre is a mean and needn't be a level. Weight in a distant band can pull a mark far out, and the centre too.", "The shares of the highest filled and the lowest empty state are means over any states that are degenerate with them. Those within 0.3 eV can differ, since a flatter band nearby can outweigh that state.", "The rest of the states lies in shells that aren't named, such as most elements' outer s, or in no orbital, as between the atoms. Most metals' empty p shells aren't projected on, so their neighbours' counts and shares take in part of that weight.", "The d shell of Er is wide enough to take in part of the neighbours' states, so its weight in the filled states can be too high.", "The remaining notes are on the crystal's structure and ground state.", "Er is calculated as trivalent, with its 4f electrons held in the core, so their moment and levels are left out. Its PAW file is pslibrary's, regenerated with an added f projector that was set by agreement with VASP.", "In our tests on oxides and fluorides of Cu or Ag that is beyond divalent, the gap in r²SCAN was typically 45 to 65% narrower than HSE06's, which may itself be too wide."], "caution": "The crystal's structure or ground state is in some doubt; see the notes after the results.", "values": {"filled_shells": {"Er 5d": {"electrons_per_atom": 1.2, "centre_eV": -2.98, "lower_mark_eV": -5.1, "upper_mark_eV": -0.9}, "Cu 3d": {"electrons_per_atom": 9.0, "centre_eV": -3.04, "lower_mark_eV": -5.2, "upper_mark_eV": -1.0}, "O 2p": {"electrons_per_atom": 4.9, "centre_eV": -2.42, "lower_mark_eV": -5.1, "upper_mark_eV": -0.5}}, "shares_within_0.3_eV_of_the_valence_band_top_percent": {"O 2p": 86, "Cu 3d": 10, "Er 5d": 1, "the rest": 2}, "shares_within_0.3_eV_of_the_conduction_band_bottom_percent": {"O 2p": 54, "Cu 3d": 37, "Er 5d": 3, "the rest": 6}, "shares_of_the_highest_filled_state_percent": {"O 2p": 95, "Cu 3d": 4, "the rest": 1}, "shares_of_the_lowest_empty_state_percent": {"O 2p": 51, "Cu 3d": 39, "Er 5d": 2, "the rest": 8}}, "structure": {"cell": {"a": 3.701, "b": 12.083, "c": 5.239}, "sites": [["Er", "4d", 0.2442, 0.0815, 0.25], ["Cu", "4d", 0.419, 0.8267, 0.25], ["O", "4c", 0.336, 0.25, 0], ["O", "8e", 0.2452, 0.5807, 0.5099]], "relaxed_in": "r²SCAN", "starting_structure": "a calculated one from the Alexandria database"}, "ground_state": {"method": "r²SCAN", "program": "our DFT code", "energy_above_hull_meV_per_atom": 12, "magnetic_order_without_4f_moments": "none"}, "notes_on_the_results": {"notes": ["The remaining notes are on the crystal's structure and ground state.", "Learned potentials relaxed some other structures of this formula and put them higher, and DFT didn't calculate them, so one may still be lower."]}, "run_times": {"this_property": ["Our DFT code, r²SCAN single point with density of states (20 atoms, 105 k-points, 825-point k-mesh for the density of states): 52 s on 16 vCPUs (Intel Xeon)."]}}